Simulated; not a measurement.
{"formula": "Sc2Ta4In3C3", "space_group": "C2/c", "property": "orbital make-up of the electronic states", "method": {"name": "r²SCAN, with Löwdin's projections of the states", "program": "our DFT code", "known_error": "In our tests on 61 crystals, our DFT code and VASP agreed within 0.05 eV on a centre and 1 point on a share nine times in ten, but another choice of orbitals often changes a share by 10 to 60% of itself, and typically moves a centre by 0.1 eV, or by 0.3 for an early metal's d and 0.7 for a metal's p."}, "notes": ["Our DFT code projects the states on free atoms' orbitals, made orthogonal by Löwdin's method, and our own script averages over energy, so counts and shares are approximate.", "A shell's centre is the mean energy of the middle 80% of its filled states, over all its element's atoms, and its marks are the means around their 10% and 90% points. Its count includes its share of the bonds, so a formally empty shell has one too.", "Energies are from the Fermi level, and states are counted down to −17 eV. A shell may have gaps between its marks, so its centre is a mean and needn't be a level. Weight in a distant band can pull a mark far out, and the centre too.", "Densities of states are of both spins, and are converged to about 5%, except beside narrow peaks and in dips. Those at the Fermi level are averaged over about 0.1 eV, so beside a steep edge they take in its tail.", "The rest of the states lies in shells that aren't named, such as most elements' outer s, or in no orbital, as between the atoms. Most metals' empty p shells aren't projected on, so their neighbours' counts and shares take in part of that weight.", "The d shell of Sc is wide enough to take in part of the neighbours' states, so its weight in the filled states and at the Fermi level can be too high.", "These states are calculated without spin–orbit coupling, which would split In 5p and Ta 5d."], "structure": {"cell": {"a": 9.707, "b": 5.604, "c": 14.725, "beta": 102.8}, "sites": [["Sc", "8f", 0.048, 0.0793, 0.909], ["Ta", "8f", 0.1095, 0.4073, 0.0776], ["Ta", "8f", 0.2285, 0.4216, 0.4225], ["In", "4e", 0, 0.5585, 0.25], ["In", "8f", 0.1799, 0.0961, 0.2522], ["C", "4c", 0.25, 0.25, 0], ["C", "8f", 0.0858, 0.2571, 0.5]], "relaxed_in": "r²SCAN", "starting_structure": "a calculated one from the Open Quantum Materials Database"}, "values": {"filled_shells": {"Sc 3d": {"electrons_per_atom": 1.9, "centre_eV": -2.59, "lower_mark_eV": null, "upper_mark_eV": -0.5}, "Ta 5d": {"electrons_per_atom": 3.9, "centre_eV": -3.3, "lower_mark_eV": null, "upper_mark_eV": -0.8}, "In 5s": {"electrons_per_atom": 1.1, "centre_eV": -5.88, "lower_mark_eV": -8.8, "upper_mark_eV": -2.4}, "In 5p": {"electrons_per_atom": 2.3, "centre_eV": -3.16, "lower_mark_eV": -7.4, "upper_mark_eV": -1.1}, "C 2p": {"electrons_per_atom": 3.3, "centre_eV": -4.47, "lower_mark_eV": -6.0, "upper_mark_eV": -2.9}}, "states_at_the_fermi_level_per_eV_per_atom": 0.39, "mean_states_per_eV_per_atom_in_ranges_from_the_fermi_level": {"−1.5 to 0 eV": 0.34, "−0.3 to 0 eV": 0.29, "0 to 0.3 eV": 0.44, "0 to 1.5 eV": 0.46}, "shares_at_the_fermi_level_percent": {"Ta 5d": 57, "Sc 3d": 23, "In 5p": 10, "C 2p": 3, "In 5s": 2, "the rest": 6}, "states_at_the_fermi_level_per_eV_per_atom_of_its_element": {"Sc 3d": 0.54, "Ta 5d": 0.67, "In 5s": 0.024, "In 5p": 0.15, "C 2p": 0.052}}, "ground_state": {"method": "r²SCAN", "program": "our DFT code", "energy_above_hull_meV_per_atom": 24, "magnetic_order": "none"}, "notes_on_the_results": {"notes": ["Part of Sc 3d lies far down, among the s bands, which pull its lower mark down to −7.6 eV, so that isn't given as a value.", "Part of Ta 5d lies far down, among the s bands, which pull its lower mark down to −8.1 eV, so that isn't given as a value.", "Within 1.5 eV of the Fermi level the density of states, per eV and atom and averaged over about 0.1 eV, is highest (0.55) at +1.25 eV. Within 1.5 eV of the Fermi level it is lowest (0.26) at −0.60 eV."]}, "run_times": {"this_property": ["Our DFT code, r²SCAN single point with density of states (24 atoms, 8×8×8 k-mesh, 14×14×14 k-mesh for the density of states): 8.7 min on 16 vCPUs (Intel Xeon)."]}}